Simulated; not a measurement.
{"formula": "TiVO4", "space_group": "Pmn2_1", "property": "phonon spectrum", "method": {"name": "harmonic phonons by finite displacements in r²SCAN+U", "program": "The DFT code for the forces and phonopy 4.13 for the dynamical matrices, with our own scripts for the force constants, their interpolation and the sums", "known_error": "In our tests of r²SCAN on magnetic insulators, mostly with a U, the highest optical frequency at Γ, without any longitudinal shift, was typically 1% from the measured one and at worst 35% (17 crystals), and the entropy, which lacks the spins' part, up to 22% too low (4). Those tests had phonopy's usual interpolation, and not this one, which hasn't been tested against measurement. It's least sure for the softest sound waves, which it can make too stiff or too soft, and so for the displacements, above all in layers, chains or molecules."}, "notes": ["The force constants are from frozen waves at 8 distinct wavevectors, on a superlattice that is at least 7 Å across.", "The LO–TO splitting is from Born charges and ε∞ found by perturbation theory with PBEsol+U, on the crystal as relaxed in PBEsol+U, with a U of 2.4 eV on V, so the longitudinal modes and the highest frequency are less sure than the rest.", "The optical frequencies at Γ are without the shift of the longitudinal modes.", "On a superlattice under 10 Å across the displacements may be off by 5% or more, since it has few of the long waves on which they rest.", "The sums over the modes are given whether or not the crystal survives to each temperature, and leave out anharmonicity, thermal expansion and the spins' part.", "An instability between the calculated wavevectors could be missed, as could a weak one to a uniform strain.", "The Debye temperature is that of a Debye spectrum with the same mean frequency, and can lie far from the usual one, which rests on the sound waves.", "Wavevectors q are in the reciprocal axes of the conventional cell.", "The remaining notes are on the crystal's structure and ground state.", "r²SCAN+U can choose the wrong magnetic order, or give one to a crystal that really has none.", "A U can give moments to a compound with one d electron that really has none, as it does the metal SrVO₃, and VO₂, whose ions really pair."], "caution": "The crystal's structure or ground state is in some doubt; see the notes after the results.", "structure": {"cell": {"a": 3.829, "b": 3.695, "c": 9.579}, "sites": [["Ti", "2a", 0, 0.2391, 0], ["V", "2a", 0, 0.7019, 0.263], ["O", "2a", 0, 0.2452, 0.2231], ["O", "2a", 0, 0.2488, 0.8012], ["O", "2a", 0, 0.7435, 0.0525], ["O", "2a", 0, 0.7502, 0.4612]], "relaxed_in": "r²SCAN+U (U = 1.4 eV on Ti and 1 eV on V)", "starting_structure": "a calculated one from the Alexandria database"}, "values": {"has_imaginary_modes": false, "highest_frequency_cm-1": 885, "optical_frequencies_at_gamma_cm-1": [67, 102, 169, 174, 180, 184, 216, 216, 219, 221, 229, 253, 294, 307, 309, 323, 343, 401, 435, 445, 451, 467, 501, 515, 538, 546, 582, 583, 626, 628, 688, 700, 727], "highest_longitudinal_frequency_at_gamma_cm-1": 873, "frequencies_at_zone_boundary_cm-1": {"q = (0, 0, 1/2)": [47, 47, 68, 68, 122, 122, 177, 177, 180, 180, 219, 219, 222, 222, 308, 308, 315, 315, 336, 336, 439, 439, 448, 448, 500, 500, 545, 545, 562, 562, 627, 627, 694, 694, 732, 732], "q = (1/2, 1/2, 0)": [112, 112, 124, 124, 190, 190, 237, 237, 305, 305, 318, 318, 358, 358, 366, 366, 372, 372, 378, 378, 445, 445, 459, 459, 523, 523, 534, 534, 610, 610, 640, 640, 810, 810, 857, 857], "q = (1/2, 1/2, 1/2)": [118, 118, 126, 126, 190, 190, 231, 231, 307, 307, 312, 312, 357, 357, 368, 368, 370, 370, 387, 387, 440, 440, 458, 458, 524, 524, 535, 535, 610, 610, 640, 640, 810, 810, 857, 857], "q = (0, 1/2, 0)": [120, 124, 149, 164, 190, 192, 214, 219, 238, 238, 270, 273, 283, 293, 294, 307, 351, 363, 363, 394, 423, 433, 433, 444, 450, 500, 530, 542, 567, 580, 621, 621, 764, 781, 862, 885], "q = (0, 1/2, 1/2)": [122, 122, 155, 155, 191, 191, 221, 221, 237, 237, 272, 272, 293, 293, 294, 294, 356, 356, 375, 375, 433, 433, 434, 434, 481, 481, 534, 534, 574, 574, 621, 621, 772, 772, 874, 874], "q = (1/2, 0, 0)": [124, 124, 154, 154, 190, 190, 218, 218, 233, 233, 281, 281, 291, 291, 305, 305, 330, 330, 381, 381, 412, 412, 467, 467, 492, 492, 526, 526, 572, 572, 680, 680, 708, 708, 784, 784], "q = (1/2, 0, 1/2)": [125, 125, 145, 145, 192, 192, 219, 219, 265, 265, 270, 270, 293, 293, 298, 298, 318, 318, 380, 380, 411, 411, 466, 466, 485, 485, 545, 545, 565, 565, 679, 679, 708, 708, 784, 784]}, "dispersion_cm-1": {"(ζ, 0, 0)": {"ζ = 0": [0, 0, 0, 67, 102, 169, 180, 184, 186, 216, 217, 219, 223, 229, 253, 294, 307, 323, 343, 357, 401, 435, 445, 467, 501, 515, 538, 546, 582, 583, 625, 628, 688, 700, 727, 748], "ζ = 1/4*": [80, 91, 129, 154, 170, 181, 187, 201, 218, 227, 245, 249, 261, 288, 290, 309, 319, 336, 339, 368, 401, 414, 457, 468, 495, 505, 525, 536, 562, 576, 650, 671, 697, 703, 762, 764], "ζ = 1/2": [124, 124, 154, 154, 190, 190, 218, 218, 233, 233, 281, 281, 291, 291, 305, 305, 330, 330, 381, 381, 412, 412, 467, 467, 492, 492, 526, 526, 572, 572, 680, 680, 708, 708, 784, 784]}, "(0, ζ, 0)": {"ζ = 0": [0, 0, 0, 67, 102, 169, 174, 180, 188, 217, 217, 219, 221, 246, 255, 294, 307, 309, 343, 364, 401, 437, 445, 451, 467, 515, 538, 546, 582, 583, 626, 628, 674, 700, 707, 873], "ζ = 1/4*": [81, 110, 113, 147, 184, 186, 191, 193, 221, 229, 238, 243, 279, 300, 301, 308, 314, 322, 340, 374, 410, 428, 440, 443, 467, 497, 522, 533, 560, 576, 624, 625, 724, 748, 814, 878], "ζ = 1/2": [120, 124, 149, 164, 190, 192, 214, 219, 238, 238, 270, 273, 283, 293, 294, 307, 351, 363, 363, 394, 423, 433, 433, 444, 450, 500, 530, 542, 567, 580, 621, 621, 764, 781, 862, 885]}, "(0, 0, ζ)": {"ζ = 0": [0, 0, 0, 67, 103, 170, 174, 180, 184, 216, 217, 221, 221, 229, 253, 307, 309, 318, 323, 367, 435, 444, 445, 451, 501, 505, 533, 538, 550, 583, 626, 628, 688, 698, 719, 727], "ζ = 1/4*": [27, 37, 60, 61, 93, 173, 174, 175, 179, 190, 217, 221, 221, 222, 288, 307, 309, 318, 324, 359, 436, 442, 446, 451, 501, 502, 540, 543, 549, 577, 627, 628, 690, 696, 725, 730], "ζ = 1/2": [47, 47, 68, 68, 122, 122, 177, 177, 180, 180, 219, 219, 222, 222, 308, 308, 315, 315, 336, 336, 439, 439, 448, 448, 500, 500, 545, 545, 562, 562, 627, 627, 694, 694, 732, 732]}}, "density_of_states": {"bin_width_cm-1": 50, "percent_of_modes": [0, 1, 7, 9, 9, 9, 12, 8, 7, 5, 9, 5, 5, 1, 2, 5, 2, 2]}, "mean_frequency_cm-1": 400, "mean_frequency_by_element_cm-1": {"Ti": 305, "V": 320, "O": 444}, "debye_temperature_of_the_mean_frequency_K": 768, "widest_gap_cm-1": 0, "zero_point_energy_meV_per_atom": 74.4, "vibrational_free_energy_meV_per_atom": {"50 K": 74, "100 K": 74, "200 K": 67, "298 K": 54, "600 K": -20, "1000 K": -174}, "vibrational_entropy_J_per_K_mol_atoms": {"50 K": 0.5, "100 K": 2.8, "200 K": 9.6, "298 K": 16.0, "600 K": 30.5, "1000 K": 42.5}, "isochoric_heat_capacity_J_per_K_mol_atoms": {"50 K": 1.4, "100 K": 6.0, "200 K": 13.8, "298 K": 18.2, "600 K": 22.8, "1000 K": 24.1}, "isochoric_specific_heat_at_298_K_J_per_g_K": 0.669, "mean_on_site_force_constant_N_per_m": {"Ti": 326, "V": 393, "O": 224}, "rms_displacement_along_one_axis_at_298_K_Å": {"Ti": 0.064, "V": 0.061, "O": 0.08}, "rms_displacement_along_one_axis_at_0_K_Å": {"Ti": 0.039, "V": 0.037, "O": 0.056}, "rms_displacement_by_axis_at_298_K_Å": {"Ti": {"a": 0.066, "b": 0.06, "c": 0.067}, "V": {"a": 0.063, "b": 0.06, "c": 0.061}, "O": {"a": 0.084, "b": 0.082, "c": 0.073}}}, "ground_state": {"method": "r²SCAN+U", "program": "dft", "energy_above_hull_meV_per_atom": 28, "magnetic_order": "ferromagnetic", "kind_of_order_is_decided_in_this_method": false}, "notes_on_the_results": {"notes": ["For the interpolation, each force constant, apart from the dipoles' part, which is summed by Ewald's method, is shared among its pair's periodic images, with weights that fall as the seventh power of their distance, and the shares are then adjusted to meet Born and Huang's conditions of rotational invariance and zero stress. That leaves the modes at the superlattice's own wavevectors as they were calculated.", "The zone's boundary is listed only where a wave doubles the cell. The softest mode there has 38% of its kinetic energy on O, 34% on Ti and 28% on V, and moves the atoms mostly along a.", "The spectrum has no gap wider than 6 cm⁻¹.", "The forces are those of its calculated ferromagnetic order at 0 K.", "The dispersion's lines are in the reciprocal axes of the conventional cell, and run from Γ up to the wave that doubles the primitive cell. A point with * is interpolated, which is least sure for the lowest branches, and can make a real mode imaginary, or an imaginary one real. At ζ = 0 the longitudinal modes have their shift for that direction. On a superlattice under 10 Å across, a low mode with * can be off by half or more, as one was in our test of HfVGe.", "The remaining notes are on the crystal's structure and ground state.", "Another structure of this formula, one from Alexandria in space group C2/m, lies 23 meV per atom below the crystal.", "The magnetic order is undecided, since the lowest states are too close to rank with confidence.", "The gap depends on the order: in r²SCAN+U and on the same k-points, another state, with opposed spins and no net moment, has a gap that is 0.06 eV wider."]}, "run_times": {"this_property": ["r²SCAN+U single point, 97 runs (spin-polarised): from 27 s (12 atoms, 480 k-points) to 2.0 min (24 atoms, 240 k-points) on 16 vCPUs (AMD EPYC), summing to 2.3 h.", "PBEsol+U single point, 6 runs (12 atoms, spin-polarised): from 10 s (40 k-points, light settings) to 36 s (288 k-points) on 4 vCPUs (AMD EPYC), summing to 1.9 min.", "PBEsol+U search for the lowest filling of the orbitals, 2 runs (12 atoms, 18 k-points, spin-polarised, light settings): 6 to 25 s each on 4 vCPUs (AMD EPYC).", "PBEsol+U relaxation (12 atoms, 128 k-points, spin-polarised, 7 steps): 18 s on 16 vCPUs (AMD EPYC).", "PBEsol+U single point with band energies (12 atoms, 288 k-points, bands at 160 k-points, spin-polarised): 21 s on 16 vCPUs (AMD EPYC).", "PBEsol+U single point with band energies, 2 runs (12 atoms, 288 k-points, spin-polarised): 31 s (bands at 17 k-points) and 35 s (bands at 37 k-points) on 4 vCPUs (AMD EPYC).", "PBEsol+U DFPT permittivity and Born charges with their ground state (12 atoms, 160 k-points, 320-point k-mesh for the field's response in a reduced basis, 480-point k-mesh for the sum of the electric susceptibility, spin-polarised): 3.0 min on 16 vCPUs (AMD EPYC).", "phonopy, phonon spectrum and thermal properties from given force constants (12 atoms): 3 s on 4 vCPUs (AMD EPYC).", "phonopy, phonon spectrum and thermal properties from given force constants (12 atoms): 11 s on 1 vCPU (Intel Xeon).", "phonopy, phonon density of states from given force constants (12 atoms): 3 s on 1 vCPU (Intel Xeon).", "phonopy, phonon dispersion from given force constants (12 atoms): 1 s on 1 vCPU (Intel Xeon).", "Together these used 38 vCPU-hours."]}}